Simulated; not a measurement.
{"formula": "TlGaCr2O8", "space_group": "P-3m1", "property": "electric field gradients and quadrupole couplings", "method": {"name": "r²SCAN", "program": "dft", "known_error": "In our tests on 74 crystals, 83 quadrupole couplings of various elements lay typically 10% from the measured ones, and within 25% four times in five, though small ones can be far off."}, "notes": ["The gradients are for atoms at rest. Vzz is the tensor's principal value of largest size. A coupling is the size of eQVzz/h, for the isotope's tabulated quadrupole moment Q (Stone, IAEA, INDC(NDS)-0833, 2021). A site's number counts its element's sites in the structure's order.", "Spin–orbit coupling is left out, which can move the gradients at and beside Tl. In our tests it moved some heavy elements' by next to nothing, and Bi's in Bi₂Se₃ by over half.", "We haven't compared a gradient at Tl with measurement, so the known error doesn't cover it.", "The remaining notes are on the crystal's structure and ground state.", "In a chromate or an alkali metal's vanadate, the gap in r²SCAN can be too wide, as four were by 15 to 23% in our tests."], "values": {"sites": {"Tl": {"Vzz_1e21_V_per_m2": -8.72, "asymmetry": 0.0}, "Ga": {"Vzz_1e21_V_per_m2": -0.53, "asymmetry": 0.0, "Vzz_axis": "along c", "isotope": "69Ga", "quadrupole_coupling_size_MHz": 2.19, "highest_NQR_line_MHz": 1.09}, "Cr": {"Vzz_1e21_V_per_m2": -0.34, "asymmetry": 0.0, "isotope": "53Cr", "quadrupole_coupling_size_MHz": 1.24, "highest_NQR_line_MHz": 0.622}, "O1": {"Vzz_1e21_V_per_m2": 2.68, "asymmetry": 0.0, "isotope": "17O", "quadrupole_coupling_size_MHz": 1.66, "highest_NQR_line_MHz": 0.497}, "O2": {"Vzz_1e21_V_per_m2": 6.21, "asymmetry": 0.25, "isotope": "17O", "quadrupole_coupling_size_MHz": 3.85, "highest_NQR_line_MHz": 1.14}}}, "structure": {"cell": {"a": 5.404, "c": 7.384}, "sites": [["Tl", "1a", 0, 0, 0], ["Ga", "1b", 0, 0, 0.5], ["Cr", "2d", "1/3", "2/3", 0.2713], ["O", "2d", "1/3", "2/3", 0.0547], ["O", "6i", 0.1658, 0.8342, 0.3411]], "relaxed_in": "r²SCAN", "starting_structure": "a calculated one from the Alexandria database"}, "ground_state": {"method": "r²SCAN", "program": "dft", "energy_above_hull_meV_per_atom": 13, "magnetic_order": "none"}, "notes_on_the_results": {"notes": ["By Löwdin's projections, Ga's p orbital along the axis of Vzz holds 0.44 electrons, and the two across it 0.41 each on average. These counts move charge from anions to cations, so they compare only between sites with like neighbours, and to about 0.03 electron. In our tests an imbalance of under 0.2 electron followed the gradient poorly.", "The remaining notes are on the crystal's structure and ground state.", "The crystal lies 13 meV per atom above another structure of this formula, one from our own calculations in space group C2/m."]}, "run_times": {"this_property": ["r²SCAN single point with electric field gradients (12 atoms, 240 k-points): 20 s on 4 vCPUs (Intel Xeon).", "r²SCAN single point (12 atoms, 240 k-points): 21 s on 4 vCPUs (Intel Xeon).", "Together these used 2.7 vCPU-minutes."]}}